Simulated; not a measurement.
{"material": "amorphous SiO₂/largely crystalline HfO₂ with an oxide layer of 75% Pr and 25% Sr", "family": "dipole layers between amorphous silica and largely crystalline hafnia", "design": {"dopant": "Sr", "codopant": "Pr", "share": 75}, "added_cations_1e14_per_cm2": {"Pr": 5.44, "Sr": 1.81}, "method": "Learned potentials made this structure. NEP89 quenched the two films, and PET-MAD relaxed them, and then, with every mass set to 25 u, melted the middle of the stack at 5000 K, held it at 3200 K for 4.5 ps, cooled it to 1400 K in 9 ps and then to 100 K, and relaxed it. r²SCAN in our DFT code at 500 eV (PAW, Γ point, dipole correction) then relaxed it for up to 12 steps, towards 0.12 eV/Å. Atoms tagged 0 stayed where the potentials put them, and those tagged 2 moved as one body. The undoped stacks' and crystalline oxides' values were calculated beforehand in our DFT code, with the same PAW files. A threshold shift is the vacuum step of a blank, which is the same stack with a layer of HfO₂, less this stack's. The learned potential is poor for open 4f shells, so it melted La in place of Pr, and only the DFT relaxation tells the two apart. There Pr is trivalent, with its 4f electrons held in the core, so their levels are left out of the gap.", "check_against_measurements": "This method missed its check: for six elements, differences between mean shifts were 0.32 V off, where 0.25 was allowed and predicting no change gives 0.44. That supports a large change's direction, and not its size. The other quantities are unchecked. No measured shift was compared for Pr. Measured with Sr alone, in other stacks: the most negative of five caps of unknown dose (Kirsch et al., Applied Physics Letters, 2008), whose shifts were 0.25 to 0.6 V in size (Sivasubramani et al., VLSI Symposium 2007).", "limits": "There is no silicon channel, gate metal or fixed charge, and the layer was put at the interface by hand. The potentials have no explicit long-range electrostatics. PET-MAD's energies favour large dipoles more than r²SCAN's do, so it probably exaggerates differences between layers. The slab's free faces can set its gap. The melt's height is fixed by an assumed volume for each oxide, which the added thickness mostly repeats.", "note": "This is one small glass. Its step scatters from glass to glass by 0.6 to 1.2 V, depending on the layer, so only the mean of many is a prediction. A state's shares are as our DFT code divides it among the atoms, and another division would give other shares.", "caution": "Some of these results are doubtful; see the notes after them.", "zero_of_the_shifts": "The blank only adds HfO₂ to HfO₂, which should shift nothing, yet its vacuum step lies 0.26 ± 0.05 V from that of the stack with no layer, for an unknown cause. So the zero of these shifts is unsure by about that much, and those from the blank were mostly more negative than the measured ones.", "threshold_shift_of_all_cells_V": {"mean": -0.801, "standard_error": 0.067, "cells": 128, "mean_from_the_stack_with_no_layer": -0.536}, "r2SCAN": {"vacuum_step_hafnia_less_silica_eV": -1.436, "slab_gap_eV": 3.781, "highest_filled_state_shares": {"O": 0.94, "Si": 0.05, "Hf": 0.0, "Pr": 0.0, "Sr": 0.01}, "lowest_empty_state_shares": {"O": 0.56, "Si": 0.02, "Hf": 0.1, "Pr": 0.28, "Sr": 0.03}, "threshold_shift_V": 0.291, "largest_force_left_eV_per_angstrom": 0.117, "dopants": {"Pr": {"effective_coordination_number": 5.22, "oxygen_bond_angstrom": 2.4, "share_of_its_oxygens_on_Si": 0.65, "share_of_its_oxygens_on_Hf": 0.39}, "Sr": {"effective_coordination_number": 5.33, "oxygen_bond_angstrom": 2.562, "share_of_its_oxygens_on_Si": 0.62, "share_of_its_oxygens_on_Hf": 0.38}}, "Si_O_Si_bridges": 40, "oxygens_on_one_Si": 16, "O_O_bonds": 0}, "structure_from_the_learned_potentials": {"cell_angstrom": [10.5, 10.5, 29.0], "elements": "O O O O O O O O O Si O O Si Si O Si Si Si O O O O O O O Si O O O O O Si O O O O O O O O O O Si Si Si O Si O O O Si O O O Si Si O O Si Si Si O Si O Si Si O O Si O Si Si O Hf O O Hf Hf Hf O O Hf Hf O O O O Hf O O O O Hf Hf Hf Hf Hf O O O O Hf Hf O O O Hf O Hf O O O Hf Hf O O Hf O O Hf O Hf O O O Hf Hf O O O O O O Hf O O O O O O O O O O O O Pr O Sr O Pr Pr O Sr Pr O O O Pr Pr O O O", "tags": "0110111011010100010100100010011100100001110011011111110100010000010011112111221212211112112211111122211222221222112122222212122111112212221211111111111111111111111", "positions_angstrom": [[2.528, 2.356, 7.564], [5.637, 2.391, 13.443], [9.727, 8.032, 10.164], [9.384, 2.866, 5.291], [7.626, 5.498, 14.679], [2.333, 7.842, 10.823], [0.344, 9.019, 16.353], [5.701, 1.542, 7.949], [5.272, 2.187, 10.609], [2.345, 8.599, 9.338], [9.777, 0.232, 5.561], [2.146, 9.73, 12.799], [1.121, 2.605, 8.338], [2.888, 0.695, 12.862], [4.651, 5.591, 5.021], [5.046, 5.304, 8.175], [5.757, 1.38, 6.336], [10.003, 9.462, 9.52], [10.267, 6.33, 7.376], [9.236, 0.077, 10.416], [6.161, 8.542, 7.679], [0.676, 4.146, 8.181], [4.39, 0.488, 12.244], [8.3, 8.687, 6.009], [2.06, 7.514, 8.162], [2.782, 2.344, 5.945], [7.206, 0.991, 11.905], [6.246, 7.569, 5.236], [6.214, 5.723, 7.144], [1.16, 9.695, 9.436], [1.704, 1.629, 12.292], [2.469, 8.167, 12.44], [2.756, 3.814, 5.257], [6.211, 10.37, 5.862], [7.668, 2.204, 9.644], [10.495, 1.789, 7.496], [9.468, 9.701, 8.015], [2.093, 6.323, 5.852], [4.251, 1.66, 5.723], [3.832, 9.121, 9.014], [1.152, 2.134, 9.855], [6.164, 8.674, 10.273], [6.706, 8.83, 6.182], [8.045, 3.649, 5.877], [5.656, 1.569, 12.064], [9.551, 0.829, 15.5], [3.29, 5.213, 5.84], [5.509, 8.266, 14.978], [1.055, 4.072, 11.689], [4.923, 6.642, 9.112], [8.252, 0.828, 16.456], [5.7, 4.051, 8.981], [8.848, 6.111, 12.289], [3.973, 7.844, 12.879], [1.117, 7.121, 6.891], [8.422, 1.392, 10.863], [1.428, 1.684, 5.296], [7.371, 4.934, 5.049], [9.78, 4.975, 8.143], [0.73, 2.568, 11.365], [6.162, 5.963, 5.538], [6.855, 2.518, 5.901], [9.676, 9.382, 6.444], [8.59, 4.231, 7.317], [10.389, 1.69, 5.865], [5.275, 8.328, 9.042], [3.717, 4.89, 7.37], [0.492, 8.458, 6.199], [5.141, 7.191, 13.8], [9.274, 5.273, 9.609], [6.094, 2.479, 9.24], [7.945, 6.54, 13.506], [3.57, 9.152, 23.979], [3.468, 4.305, 18.348], [0.098, 5.634, 20.367], [3.538, 5.577, 20.32], [1.821, 2.751, 23.549], [1.821, 8.0, 23.546], [0.072, 4.407, 18.797], [7.073, 6.711, 23.915], [3.522, 0.412, 20.287], [3.57, 5.336, 22.448], [5.321, 7.999, 23.547], [3.443, 2.889, 19.897], [4.568, 5.905, 14.579], [8.982, 5.799, 18.328], [7.013, 5.603, 20.188], [0.074, 0.086, 22.448], [2.047, 8.392, 18.278], [1.696, 5.641, 18.247], [0.069, 3.902, 23.972], [5.32, 9.466, 22.159], [1.739, 1.744, 19.888], [5.296, 1.948, 19.884], [5.196, 6.962, 19.736], [0.225, 9.427, 18.362], [7.284, 4.325, 18.648], [7.361, 9.884, 16.446], [0.072, 6.712, 23.915], [3.572, 1.462, 23.921], [1.822, 4.215, 22.157], [7.033, 9.67, 18.684], [3.672, 9.727, 18.619], [8.823, 9.47, 22.155], [1.823, 1.489, 21.967], [8.824, 6.741, 21.961], [8.821, 2.749, 23.541], [0.072, 9.153, 23.973], [8.885, 1.748, 19.859], [7.068, 3.9, 23.968], [5.318, 1.487, 21.961], [7.072, 1.46, 23.912], [8.842, 7.101, 19.875], [1.952, 6.971, 19.833], [5.321, 6.738, 21.963], [6.688, 5.25, 17.018], [5.319, 2.75, 23.542], [8.82, 4.218, 22.154], [8.826, 1.49, 21.959], [0.07, 5.335, 22.447], [1.824, 6.737, 21.963], [7.071, 0.084, 22.446], [0.003, 0.32, 20.174], [3.571, 3.903, 23.974], [1.762, 0.446, 18.298], [7.07, 5.335, 22.446], [3.571, 0.085, 22.452], [0.16, 8.088, 19.908], [7.235, 0.309, 20.312], [3.127, 1.087, 14.396], [3.661, 8.186, 20.119], [5.399, 0.563, 18.436], [1.824, 9.464, 22.155], [8.822, 8.002, 23.543], [1.543, 3.085, 18.184], [3.571, 6.71, 23.918], [0.071, 1.461, 23.918], [5.318, 4.217, 22.152], [5.376, 8.504, 18.165], [7.072, 9.151, 23.972], [7.162, 2.808, 20.118], [8.74, 0.629, 18.072], [4.372, 6.108, 18.036], [7.017, 8.087, 20.007], [8.781, 8.515, 18.288], [0.071, 2.925, 20.245], [2.026, 1.683, 16.292], [7.08, 1.899, 16.123], [7.495, 6.771, 10.359], [6.453, 6.92, 12.851], [0.343, 6.112, 11.182], [7.551, 7.226, 16.409], [8.968, 3.225, 18.293], [3.157, 7.325, 16.28], [5.757, 3.948, 15.279], [3.582, 10.136, 16.589], [8.548, 7.854, 14.307], [1.281, 7.418, 13.21], [5.344, 0.138, 15.285], [10.284, 9.365, 14.314], [3.583, 3.399, 16.5], [9.616, 2.264, 11.577], [5.399, 3.517, 18.524]]}, "structure_after_r2SCAN": {"cell_angstrom": [10.5, 10.5, 29.0], "elements": "O O O O O O O O O Si O O Si Si O Si Si Si O O O O O O O Si O O O O O Si O O O O O O O O O O Si Si Si O Si O O O Si O O O Si Si O O Si Si Si O Si O Si Si O O Si O Si Si O Hf O O Hf Hf Hf O O Hf Hf O O O O Hf O O O O Hf Hf Hf Hf Hf O O O O Hf Hf O O O Hf O Hf O O O Hf Hf O O Hf O O Hf O Hf O O O Hf Hf O O O O O O Hf O O O O O O O O O O O O Pr O Sr O Pr Pr O Sr Pr O O O Pr Pr O O O", "tags": "0110111011010100010100100010011100100001110011011111110100010000010011112111221212211112112211111122211222221222112122222212122111112212221211111111111111111111111", "positions_angstrom": [[2.528, 2.356, 7.564], [5.618, 2.171, 13.473], [9.76, 8.02, 10.165], [9.384, 2.866, 5.291], [7.606, 5.381, 14.635], [2.342, 7.749, 10.794], [0.462, 8.807, 16.357], [5.701, 1.542, 7.949], [5.289, 2.19, 10.627], [2.352, 8.581, 9.342], [9.777, 0.232, 5.561], [2.109, 9.64, 12.711], [1.121, 2.605, 8.338], [2.888, 0.592, 12.803], [4.651, 5.591, 5.021], [5.046, 5.304, 8.175], [5.757, 1.38, 6.336], [10.022, 9.449, 9.515], [10.267, 6.33, 7.376], [9.254, 0.069, 10.396], [6.161, 8.542, 7.679], [0.676, 4.146, 8.181], [4.371, 0.381, 12.136], [8.3, 8.687, 6.009], [2.06, 7.514, 8.162], [2.782, 2.344, 5.945], [7.212, 0.924, 11.854], [6.246, 7.569, 5.236], [6.214, 5.723, 7.144], [1.177, 9.684, 9.45], [1.724, 1.568, 12.273], [2.462, 8.077, 12.41], [2.756, 3.814, 5.257], [6.211, 10.37, 5.862], [7.676, 2.209, 9.641], [10.495, 1.789, 7.496], [9.468, 9.701, 8.015], [2.093, 6.323, 5.852], [4.251, 1.66, 5.723], [3.834, 9.117, 9.027], [1.158, 2.132, 9.852], [6.162, 8.672, 10.283], [6.706, 8.83, 6.182], [8.045, 3.649, 5.877], [5.651, 1.455, 12.033], [9.538, 0.591, 15.457], [3.29, 5.213, 5.84], [5.517, 8.081, 15.0], [1.087, 4.033, 11.728], [4.922, 6.642, 9.109], [8.244, 0.61, 16.419], [5.693, 4.042, 8.975], [8.862, 6.062, 12.272], [3.94, 7.737, 12.921], [1.117, 7.121, 6.891], [8.435, 1.376, 10.845], [1.428, 1.684, 5.296], [7.371, 4.934, 5.049], [9.78, 4.975, 8.143], [0.746, 2.536, 11.374], [6.162, 5.963, 5.538], [6.855, 2.518, 5.901], [9.676, 9.382, 6.444], [8.59, 4.231, 7.317], [10.389, 1.69, 5.865], [5.28, 8.328, 9.049], [3.717, 4.89, 7.37], [0.492, 8.458, 6.199], [5.139, 7.044, 13.789], [9.28, 5.263, 9.61], [6.099, 2.474, 9.244], [7.939, 6.446, 13.488], [3.623, 8.983, 23.981], [3.53, 4.102, 18.352], [0.147, 5.452, 20.365], [3.6, 5.398, 20.329], [1.874, 2.582, 23.551], [1.875, 7.831, 23.549], [0.123, 4.223, 18.796], [7.126, 6.542, 23.918], [3.565, 0.23, 20.3], [3.623, 5.167, 22.45], [5.374, 7.83, 23.55], [3.491, 2.702, 19.904], [4.588, 5.718, 14.512], [9.025, 5.624, 18.324], [7.066, 5.438, 20.188], [0.128, -0.082, 22.45], [2.134, 8.198, 18.286], [1.755, 5.45, 18.257], [0.122, 3.733, 23.974], [5.373, 9.298, 22.161], [1.785, 1.565, 19.888], [5.362, 1.774, 19.897], [5.257, 6.782, 19.743], [0.306, 9.219, 18.345], [7.335, 4.153, 18.649], [7.349, 9.678, 16.444], [0.125, 6.543, 23.917], [3.625, 1.293, 23.923], [1.875, 4.046, 22.159], [7.082, 9.494, 18.69], [3.74, 9.55, 18.639], [8.876, 9.301, 22.157], [1.876, 1.32, 21.969], [8.877, 6.572, 21.963], [8.874, 2.58, 23.544], [0.125, 8.985, 23.975], [8.93, 1.569, 19.849], [7.121, 3.731, 23.97], [5.371, 1.318, 21.963], [7.125, 1.291, 23.914], [8.895, 6.927, 19.866], [2.016, 6.781, 19.834], [5.374, 6.569, 21.966], [6.73, 5.045, 17.013], [5.372, 2.581, 23.544], [8.874, 4.05, 22.156], [8.88, 1.322, 21.961], [0.124, 5.166, 22.449], [1.877, 6.568, 21.966], [7.124, -0.085, 22.448], [0.044, 0.146, 20.164], [3.624, 3.734, 23.977], [1.814, 0.245, 18.313], [7.123, 5.167, 22.449], [3.624, -0.084, 22.455], [0.224, 7.898, 19.891], [7.298, 0.139, 20.317], [3.153, 0.87, 14.352], [3.728, 8.01, 20.134], [5.454, 0.376, 18.474], [1.877, 9.295, 22.157], [8.876, 7.833, 23.546], [1.603, 2.898, 18.178], [3.624, 6.542, 23.921], [0.124, 1.292, 23.921], [5.372, 4.048, 22.155], [5.439, 8.301, 18.162], [7.125, 8.983, 23.974], [7.227, 2.647, 20.135], [8.726, 0.469, 18.036], [4.422, 5.921, 18.052], [7.075, 7.925, 20.018], [8.83, 8.334, 18.272], [0.122, 2.754, 20.245], [2.167, 1.46, 16.323], [7.066, 1.67, 16.043], [7.521, 6.784, 10.335], [6.453, 6.847, 12.821], [0.342, 6.061, 11.171], [7.546, 7.075, 16.411], [9.017, 3.041, 18.293], [3.254, 7.149, 16.309], [5.804, 3.793, 15.25], [3.654, 10.022, 16.613], [8.548, 7.739, 14.325], [1.246, 7.336, 13.151], [5.384, -0.011, 15.212], [10.338, 9.17, 14.301], [3.7, 3.211, 16.498], [9.628, 2.234, 11.58], [5.456, 3.33, 18.554]]}, "notes_on_the_results": {"known_limit": "Where our DFT code holds a lanthanide's 4f shell in the core, it uses pslibrary's PAW files with an added f projector. That projector was set by agreement with VASP, so a repeat in VASP isn't wholly independent. "}, "run_times": ["melt and quench of 2 cells with the learned potential PET-MAD, 64 runs (163 atoms): 2,326 to 5,967 s each on 4 vCPUs (AMD EPYC, Intel Xeon).", "r²SCAN relaxation in our DFT code, 128 runs (163 atoms): 181 to 1,067 s each on 16 vCPUs (AMD EPYC, Intel Xeon).", "HSE06 single point in our DFT code, 4 runs (163 atoms): 485 to 1,467 s each on 16 vCPUs (AMD EPYC, Intel Xeon)."]}